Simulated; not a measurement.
{"series": "A free film of monoclinic (P2₁/c) ZrO2 with (100) faces, 6 layers of cations thick, at its crystal's own lattice, with n × (NH3 taken up) on each face of the cell", "what_changes": "the number n", "about": "These values are gathered from the members' own records, and the series may have further members that aren't given here. A pair of members is compared in the methods that have both. The methods disagree on it if two put it in opposite orders, each by more than any stated margin, and it's otherwise too close to tell if one is within that margin. Signs are counted likewise. A percentage is null where the mean size is within the margin. Agreement between methods doesn't show that they're right.", "quantities": [{"quantity": "the mean surface energy of its two faces, against free NH3 at 0 K, in J/m²", "methods_and_checks": ["Single points, in VASP unless another code is named, on r²SCAN+rVV10 structures that the learned potential PET-MAD searched, at 0 K with static nuclei. One-shot HSE06 is HSE06's energy and levels on r²SCAN+rVV10's orbitals, without self-consistency. r²SCAN+rVV10's adsorption energies of water, with no vibrations, against 10 heats measured on oxides' powders: 39% off on average (our mark is 25%), and 10 are too large in size; the changes between them are 59% off (mark 50%), and 26 of 33 go the right way. This missed our marks. r²SCAN+rVV10's adsorption energies of water and ammonia, with no vibrations, against 6 from thermal desorption off single faces of TiO2 and MgO: 24% off on average (our mark is 25%), and 5 are too large in size; the changes between them are 40% off (mark 50%), and 6 of 6 go the right way. This met our marks. r²SCAN+rVV10's surface energies with water, against 7 measured on powders: 62% off on average (our mark is 25%), and 0 are too large in size; the changes between them are 92% off (mark 50%), and 13 of 17 go the right way. This missed our marks. A search with twice the effort, from another seed, found a lower form, by over 0.02 J/m², in 3 of 34 films with an ending or moved ions that keep their phase. The largest gain was 0.09 J/m², or 8% of their mean surface energy. The records give the forms so found, but a film with no such start may have missed as much."], "members": [{"member": "n = 1", "r²SCAN+rVV10": 1.019, "r²SCAN": 0.894, "PBEsol": 0.762, "LDA": 0.776, "one-shot HSE06": 0.866, "HSE06": 0.862}, {"member": "n = 2", "note": "The first empty level of the film lies so near the vacuum's that it may be a state of the vacuum.", "r²SCAN+rVV10": 0.459, "r²SCAN": 0.46, "PBEsol": 0.33, "LDA": 0.074, "one-shot HSE06": 0.577, "HSE06": 0.571}], "agreement": {"margin": 0.02, "all methods": {"on_each_member's_sign": {"agree": 2, "disagree": 0}, "on_each_pair's_order": {"agree": 1, "disagree": 0}}, "r²SCAN against r²SCAN+rVV10": {"on_each_member's_sign": {"agree": 2, "disagree": 0}, "on_each_pair's_order": {"agree": 1, "disagree": 0}, "mean_difference": -0.062, "mean_absolute_difference_as_percent_of_the_mean_size": 8.5, "mean_absolute_difference_in_changes_between_members_as_percent_of_their_mean_size": 22.5}, "PBEsol against r²SCAN+rVV10": {"on_each_member's_sign": {"agree": 2, "disagree": 0}, "on_each_pair's_order": {"agree": 1, "disagree": 0}, "mean_difference": -0.193, "mean_absolute_difference_as_percent_of_the_mean_size": 26.1, "mean_absolute_difference_in_changes_between_members_as_percent_of_their_mean_size": 22.9}, "LDA against r²SCAN+rVV10": {"on_each_member's_sign": {"agree": 2, "disagree": 0}, "on_each_pair's_order": {"agree": 1, "disagree": 0}, "mean_difference": -0.314, "mean_absolute_difference_as_percent_of_the_mean_size": 42.5, "mean_absolute_difference_in_changes_between_members_as_percent_of_their_mean_size": 25.4}, "one-shot HSE06 against r²SCAN+rVV10": {"on_each_member's_sign": {"agree": 2, "disagree": 0}, "on_each_pair's_order": {"agree": 1, "disagree": 0}, "mean_difference": -0.0175, "mean_absolute_difference_as_percent_of_the_mean_size": 18.3, "mean_absolute_difference_in_changes_between_members_as_percent_of_their_mean_size": 48.4}, "HSE06 against r²SCAN+rVV10": {"on_each_member's_sign": {"agree": 2, "disagree": 0}, "on_each_pair's_order": {"agree": 1, "disagree": 0}, "mean_difference": -0.0225, "mean_absolute_difference_as_percent_of_the_mean_size": 18.2, "mean_absolute_difference_in_changes_between_members_as_percent_of_their_mean_size": 48.0}}}, {"quantity": "the film's energy over the compound's usual crystal, against free NH3 at 0 K, in meV per cation", "methods_and_checks": ["Single points, in VASP unless another code is named, on r²SCAN+rVV10 structures that the learned potential PET-MAD searched, at 0 K with static nuclei. One-shot HSE06 is HSE06's energy and levels on r²SCAN+rVV10's orbitals, without self-consistency. r²SCAN+rVV10's adsorption energies of water, with no vibrations, against 10 heats measured on oxides' powders: 39% off on average (our mark is 25%), and 10 are too large in size; the changes between them are 59% off (mark 50%), and 26 of 33 go the right way. This missed our marks. r²SCAN+rVV10's adsorption energies of water and ammonia, with no vibrations, against 6 from thermal desorption off single faces of TiO2 and MgO: 24% off on average (our mark is 25%), and 5 are too large in size; the changes between them are 40% off (mark 50%), and 6 of 6 go the right way. This met our marks. r²SCAN+rVV10's surface energies with water, against 7 measured on powders: 62% off on average (our mark is 25%), and 0 are too large in size; the changes between them are 92% off (mark 50%), and 13 of 17 go the right way. This missed our marks. A search with twice the effort, from another seed, found a lower form, by over 0.02 J/m², in 3 of 34 films with an ending or moved ions that keep their phase. The largest gain was 0.09 J/m², or 8% of their mean surface energy. The records give the forms so found, but a film with no such start may have missed as much."], "members": [{"member": "n = 1", "r²SCAN+rVV10": 293.6, "r²SCAN": 257.6, "PBEsol": 219.5, "LDA": 223.5, "one-shot HSE06": 249.5, "HSE06": 248.3}, {"member": "n = 2", "note": "The first empty level of the film lies so near the vacuum's that it may be a state of the vacuum.", "r²SCAN+rVV10": 132.4, "r²SCAN": 132.4, "PBEsol": 95.0, "LDA": 21.3, "one-shot HSE06": 166.3, "HSE06": 164.6}], "agreement": {"margin": 3.0, "all methods": {"on_each_member's_sign": {"agree": 2, "disagree": 0}, "on_each_pair's_order": {"agree": 1, "disagree": 0}}, "r²SCAN against r²SCAN+rVV10": {"on_each_member's_sign": {"agree": 2, "disagree": 0}, "on_each_pair's_order": {"agree": 1, "disagree": 0}, "mean_difference": -18.0, "mean_absolute_difference_as_percent_of_the_mean_size": 8.5, "mean_absolute_difference_in_changes_between_members_as_percent_of_their_mean_size": 22.3}, "PBEsol against r²SCAN+rVV10": {"on_each_member's_sign": {"agree": 2, "disagree": 0}, "on_each_pair's_order": {"agree": 1, "disagree": 0}, "mean_difference": -55.8, "mean_absolute_difference_as_percent_of_the_mean_size": 26.2, "mean_absolute_difference_in_changes_between_members_as_percent_of_their_mean_size": 22.8}, "LDA against r²SCAN+rVV10": {"on_each_member's_sign": {"agree": 2, "disagree": 0}, "on_each_pair's_order": {"agree": 1, "disagree": 0}, "mean_difference": -90.6, "mean_absolute_difference_as_percent_of_the_mean_size": 42.5, "mean_absolute_difference_in_changes_between_members_as_percent_of_their_mean_size": 25.4}, "one-shot HSE06 against r²SCAN+rVV10": {"on_each_member's_sign": {"agree": 2, "disagree": 0}, "on_each_pair's_order": {"agree": 1, "disagree": 0}, "mean_difference": -5.1, "mean_absolute_difference_as_percent_of_the_mean_size": 18.3, "mean_absolute_difference_in_changes_between_members_as_percent_of_their_mean_size": 48.4}, "HSE06 against r²SCAN+rVV10": {"on_each_member's_sign": {"agree": 2, "disagree": 0}, "on_each_pair's_order": {"agree": 1, "disagree": 0}, "mean_difference": -6.55, "mean_absolute_difference_as_percent_of_the_mean_size": 18.2, "mean_absolute_difference_in_changes_between_members_as_percent_of_their_mean_size": 48.1}}}, {"quantity": "the film's gap, in eV", "methods_and_checks": ["Single points, in VASP unless another code is named, on r²SCAN+rVV10 structures that the learned potential PET-MAD searched, at 0 K with static nuclei. One-shot HSE06 is HSE06's energy and levels on r²SCAN+rVV10's orbitals, without self-consistency. The crystals' ionisation energies in HSE06, one-shot or self-consistent, against 9 from photoemission on oxides and GaN: 7% off on average (our mark is 10%), and 3 are too large in size; the changes between them are 71% off (mark 50%), and 24 of 27 go the right way. This missed our marks. A search with twice the effort, from another seed, found a lower form, by over 0.02 J/m², in 3 of 34 films with an ending or moved ions that keep their phase. The largest gain was 0.09 J/m², or 8% of their mean surface energy. The records give the forms so found, but a film with no such start may have missed as much. With hydrogen on the faces, the levels depend on which of several nearly tied arrangements is lowest. In 33 of our first 94 watered films with several forms, those within 0.1 eV of each other differed by over 0.5 eV in the vacuum's step, and by up to 1.9 eV, or 30% of an ionisation energy. One-shot gaps are wider than self-consistent ones by 10% in TiO2, 32% in CeO2, and within 5% of them in our other compounds that had both."], "members": [{"member": "n = 1", "r²SCAN+rVV10": 3.9, "one-shot HSE06": 5.07, "HSE06": 4.96}, {"member": "n = 2", "note": "The first empty level of the film lies so near the vacuum's that it may be a state of the vacuum.", "r²SCAN+rVV10": 4.09, "one-shot HSE06": 4.72, "HSE06": 4.62}], "agreement": {"margin": 0.05, "all methods": {"on_each_member's_sign": {"agree": 2, "disagree": 0}, "on_each_pair's_order": {"agree": 0, "disagree": 1}}, "one-shot HSE06 against r²SCAN+rVV10": {"on_each_member's_sign": {"agree": 2, "disagree": 0}, "on_each_pair's_order": {"agree": 0, "disagree": 1}, "mean_difference": 0.9, "mean_absolute_difference_as_percent_of_the_mean_size": 22.5, "mean_absolute_difference_in_changes_between_members_as_percent_of_their_mean_size": 284.2}, "HSE06 against r²SCAN+rVV10": {"on_each_member's_sign": {"agree": 2, "disagree": 0}, "on_each_pair's_order": {"agree": 0, "disagree": 1}, "mean_difference": 0.795, "mean_absolute_difference_as_percent_of_the_mean_size": 19.9, "mean_absolute_difference_in_changes_between_members_as_percent_of_their_mean_size": 278.9}}}, {"quantity": "the crystal's ionisation energy through the film's faces, as their mean, in eV", "methods_and_checks": ["Single points, in VASP unless another code is named, on r²SCAN+rVV10 structures that the learned potential PET-MAD searched, at 0 K with static nuclei. One-shot HSE06 is HSE06's energy and levels on r²SCAN+rVV10's orbitals, without self-consistency. The crystals' ionisation energies in HSE06, one-shot or self-consistent, against 9 from photoemission on oxides and GaN: 7% off on average (our mark is 10%), and 3 are too large in size; the changes between them are 71% off (mark 50%), and 24 of 27 go the right way. This missed our marks. A search with twice the effort, from another seed, found a lower form, by over 0.02 J/m², in 3 of 34 films with an ending or moved ions that keep their phase. The largest gain was 0.09 J/m², or 8% of their mean surface energy. The records give the forms so found, but a film with no such start may have missed as much. With hydrogen on the faces, the levels depend on which of several nearly tied arrangements is lowest. In 33 of our first 94 watered films with several forms, those within 0.1 eV of each other differed by over 0.5 eV in the vacuum's step, and by up to 1.9 eV, or 30% of an ionisation energy. One-shot gaps are wider than self-consistent ones by 10% in TiO2, 32% in CeO2, and within 5% of them in our other compounds that had both."], "members": [{"member": "n = 1", "r²SCAN+rVV10": 5.83, "one-shot HSE06": 6.57, "HSE06": 6.56}, {"member": "n = 2", "note": "The first empty level of the film lies so near the vacuum's that it may be a state of the vacuum.", "r²SCAN+rVV10": 4.49, "one-shot HSE06": 5.23, "HSE06": 5.14}], "agreement": {"margin": 0.05, "all methods": {"on_each_member's_sign": {"agree": 2, "disagree": 0}, "on_each_pair's_order": {"agree": 1, "disagree": 0}}, "one-shot HSE06 against r²SCAN+rVV10": {"on_each_member's_sign": {"agree": 2, "disagree": 0}, "on_each_pair's_order": {"agree": 1, "disagree": 0}, "mean_difference": 0.74, "mean_absolute_difference_as_percent_of_the_mean_size": 14.3, "mean_absolute_difference_in_changes_between_members_as_percent_of_their_mean_size": 0.0}, "HSE06 against r²SCAN+rVV10": {"on_each_member's_sign": {"agree": 2, "disagree": 0}, "on_each_pair's_order": {"agree": 1, "disagree": 0}, "mean_difference": 0.69, "mean_absolute_difference_as_percent_of_the_mean_size": 13.4, "mean_absolute_difference_in_changes_between_members_as_percent_of_their_mean_size": 6.0}}}, {"quantity": "the energy of the change from the bare film, against free NH3 at 0 K, in eV for each (NH3 taken up)", "methods_and_checks": ["Single points, in VASP unless another code is named, on r²SCAN+rVV10 structures that the learned potential PET-MAD searched, at 0 K with static nuclei. One-shot HSE06 is HSE06's energy and levels on r²SCAN+rVV10's orbitals, without self-consistency. r²SCAN+rVV10's adsorption energies of water, with no vibrations, against 10 heats measured on oxides' powders: 39% off on average (our mark is 25%), and 10 are too large in size; the changes between them are 59% off (mark 50%), and 26 of 33 go the right way. This missed our marks. r²SCAN+rVV10's adsorption energies of water and ammonia, with no vibrations, against 6 from thermal desorption off single faces of TiO2 and MgO: 24% off on average (our mark is 25%), and 5 are too large in size; the changes between them are 40% off (mark 50%), and 6 of 6 go the right way. This met our marks. r²SCAN+rVV10's surface energies with water, against 7 measured on powders: 62% off on average (our mark is 25%), and 0 are too large in size; the changes between them are 92% off (mark 50%), and 13 of 17 go the right way. This missed our marks. A search with twice the effort, from another seed, found a lower form, by over 0.02 J/m², in 3 of 34 films with an ending or moved ions that keep their phase. The largest gain was 0.09 J/m², or 8% of their mean surface energy. The records give the forms so found, but a film with no such start may have missed as much."], "members": [{"member": "n = 1", "r²SCAN+rVV10": -1.61, "r²SCAN": -1.446, "PBEsol": -1.443, "LDA": -1.801, "one-shot HSE06": -1.315, "HSE06": -1.318}, {"member": "n = 2", "note": "The first empty level of the film lies so near the vacuum's that it may be a state of the vacuum.", "r²SCAN+rVV10": -1.289, "r²SCAN": -1.099, "PBEsol": -1.095, "LDA": -1.507, "one-shot HSE06": -0.907, "HSE06": -0.91}], "agreement": {"margin": 0.03, "all methods": {"on_each_member's_sign": {"agree": 2, "disagree": 0}, "on_each_pair's_order": {"agree": 1, "disagree": 0}}, "r²SCAN against r²SCAN+rVV10": {"on_each_member's_sign": {"agree": 2, "disagree": 0}, "on_each_pair's_order": {"agree": 1, "disagree": 0}, "mean_difference": 0.177, "mean_absolute_difference_as_percent_of_the_mean_size": 12.2, "mean_absolute_difference_in_changes_between_members_as_percent_of_their_mean_size": 8.1}, "PBEsol against r²SCAN+rVV10": {"on_each_member's_sign": {"agree": 2, "disagree": 0}, "on_each_pair's_order": {"agree": 1, "disagree": 0}, "mean_difference": 0.18, "mean_absolute_difference_as_percent_of_the_mean_size": 12.5, "mean_absolute_difference_in_changes_between_members_as_percent_of_their_mean_size": 8.4}, "LDA against r²SCAN+rVV10": {"on_each_member's_sign": {"agree": 2, "disagree": 0}, "on_each_pair's_order": {"agree": 1, "disagree": 0}, "mean_difference": -0.204, "mean_absolute_difference_as_percent_of_the_mean_size": 14.1, "mean_absolute_difference_in_changes_between_members_as_percent_of_their_mean_size": 8.4}, "one-shot HSE06 against r²SCAN+rVV10": {"on_each_member's_sign": {"agree": 2, "disagree": 0}, "on_each_pair's_order": {"agree": 1, "disagree": 0}, "mean_difference": 0.339, "mean_absolute_difference_as_percent_of_the_mean_size": 23.4, "mean_absolute_difference_in_changes_between_members_as_percent_of_their_mean_size": 27.1}, "HSE06 against r²SCAN+rVV10": {"on_each_member's_sign": {"agree": 2, "disagree": 0}, "on_each_pair's_order": {"agree": 1, "disagree": 0}, "mean_difference": 0.335, "mean_absolute_difference_as_percent_of_the_mean_size": 23.1, "mean_absolute_difference_in_changes_between_members_as_percent_of_their_mean_size": 27.1}}}, {"quantity": "the mean surface stress, in N/m", "methods_and_checks": ["Single points, in VASP unless another code is named, on r²SCAN+rVV10 structures that the learned potential PET-MAD searched, at 0 K with static nuclei. One-shot HSE06 is HSE06's energy and levels on r²SCAN+rVV10's orbitals, without self-consistency. It hasn't been checked against measurements. A search with twice the effort, from another seed, found a lower form, by over 0.02 J/m², in 3 of 34 films with an ending or moved ions that keep their phase. The largest gain was 0.09 J/m², or 8% of their mean surface energy. The records give the forms so found, but a film with no such start may have missed as much."], "members": [{"member": "n = 1", "r²SCAN+rVV10": -0.27}, {"member": "n = 2", "note": "The first empty level of the film lies so near the vacuum's that it may be a state of the vacuum.", "r²SCAN+rVV10": -0.01}]}]}